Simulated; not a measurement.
{"material": "amorphous Al₆₈Si₃₂ oxide", "nominal_atomic_percent": {"Al": 25.56, "O": 62.41, "Si": 12.03}, "how_its_cells_were_made": "The learned potential PET-MAD-S 1.6 cooled 6 melts of about 100 atoms (starting temperature 3700 to 4400 K) at 81 to 96 K/ps, with its pressure corrected to DFT's, to 45% of their starting temperature, and then to 300 K in a few ps. VASP, in r²SCAN+rVV10 without spin, then relaxed each glass's atoms and volume at 0 K. Springs kept the hot anions from pairing. So fast a quench leaves more disorder than a real glass has, and the composition may really crystallise or unmix.", "cell": "Number 4 of 6. One cell's values scatter about the glass's.", "atoms_in_the_cell": {"Al": 24, "O": 60, "Si": 12}, "structure": {"method": "A learned potential's quench, last relaxed in r²SCAN+rVV10 by our DFT code.", "cubic_cell_side_angstrom": 10.4, "positions_angstrom": {"Al": [[4.12, 0.88, 3.32], [5.83, 0.77, 5.83], [4.35, 7.18, 9.1], [9.26, 1.33, 5.91], [8.08, 8.26, 10.11], [8.25, 6.28, 6.2], [2.45, 4.68, 9.98], [9.59, 8.76, 7.59], [10.11, 5.92, 9.08], [7.17, 2.09, 3.87], [0.66, 3.07, 8.2], [8.4, 3.89, 7.3], [8.02, 5.83, 1.12], [2.27, 1.42, 9.76], [7.29, 4.85, 4.19], [9.96, 10.39, 0.09], [4.9, 6.59, 5.73], [1.2, 6.77, 1.51], [4.98, 1.65, 0.11], [9.22, 10.29, 3.16], [9.95, 2.89, 3.28], [2.91, 9.28, 10.28], [1.38, 0.45, 6.74], [2.02, 7.7, 7.45]], "O": [[2.93, 0.17, 2.23], [4.74, 2.09, 1.86], [9.4, 9.21, 9.24], [10.04, 10.29, 6.72], [3.74, 0.47, 10.03], [7.94, 6.05, 2.94], [6.07, 9.66, 6.6], [9.02, 5.52, 7.7], [8.09, 4.15, 0.66], [2.25, 6.21, 2.73], [1.12, 5.89, 10.37], [8.0, 4.51, 5.75], [5.06, 1.93, 6.85], [3.44, 2.61, 3.81], [8.33, 3.4, 3.57], [8.06, 7.97, 7.04], [5.99, 3.63, 3.68], [7.82, 0.9, 2.59], [0.36, 7.41, 7.88], [2.13, 3.01, 10.34], [1.33, 10.35, 10.11], [1.74, 8.96, 3.9], [0.94, 3.57, 3.98], [6.98, 3.37, 8.08], [2.49, 3.8, 5.97], [9.47, 6.69, 4.99], [10.02, 3.94, 9.38], [6.54, 0.97, 0.21], [5.72, 1.08, 4.05], [6.61, 6.37, 5.28], [1.95, 8.41, 1.24], [9.34, 1.6, 10.15], [6.82, 7.2, 0.85], [1.85, 4.45, 8.21], [4.15, 4.67, 2.06], [1.62, 1.58, 8.08], [4.0, 7.95, 5.12], [5.94, 9.46, 1.98], [4.18, 5.47, 4.52], [8.37, 9.56, 0.95], [5.38, 7.27, 7.55], [10.08, 7.07, 2.26], [1.62, 1.45, 5.39], [10.26, 3.05, 1.61], [4.77, 7.17, 2.59], [9.76, 1.24, 4.18], [2.09, 9.21, 6.46], [3.73, 0.08, 4.85], [3.82, 5.67, 9.67], [8.93, 6.68, 10.19], [2.93, 8.26, 8.81], [4.61, 4.47, 7.29], [4.49, 8.23, 0.2], [6.74, 8.74, 9.1], [2.96, 6.36, 6.84], [7.55, 1.46, 5.58], [0.2, 10.19, 2.03], [4.75, 2.86, 9.33], [8.65, 8.76, 3.67], [9.75, 2.69, 7.01]], "Si": [[4.6, 3.38, 2.86], [5.41, 3.11, 7.88], [2.96, 9.11, 5.0], [2.08, 2.85, 4.78], [6.54, 8.49, 7.54], [5.5, 7.98, 1.44], [9.09, 7.21, 3.53], [3.04, 4.76, 7.09], [9.34, 3.14, 0.31], [3.78, 5.96, 3.05], [7.08, 0.07, 1.38], [1.68, 9.58, 2.39]]}}, "density": {"method": "The volume that VASP's r²SCAN+rVV10 gave after the learned potential's quench.", "known_error": "It was 4% from the measured density (root mean square) in 45 oxide glasses and dense films.", "g_per_cm3": 2.87}, "thermal_conductivity": {"method": "Calculated by the harmonic theory of Allen and Feldman, in r²SCAN+rVV10 without spin, by our plane-wave PAW DFT code. That relaxed the cell's atoms again at its volume, to 0.003 eV/Å, and found its force constants by perturbation theory, at 500 eV and Γ. They were interpolated to 4×4×4 wavevectors, with the long-ranged forces of the Born charges. A mode's diffusivity sums its couplings to the others by the heat flux, and we gave that sum's delta function a Gaussian's standard deviation of 1.6 meV, which is four spacings of the lower half of the modes. The modes have Bose–Einstein statistics, and the structure is frozen at every temperature. Anharmonicity, the long free paths of sound waves, any electrons' heat and a film's interfaces are left out.", "known_error": "It usually reads low, and it failed its check on films. For about 55 bulk oxide glasses at room temperature, it gave a median 0.8 of the measured value, and 0.65 to 1.1 for eight in ten. About a quarter of those were measured as diffusivities, which we multiplied by our own heat capacities. For 19 oxide and nitride films the median was 0.8 too, but that range was 0.5 to 1.6, and it predicted the changes between one laboratory's films no better than assuming none. In–Zn and In–Ga–Zn oxides read 0.45 to 0.75, and no oxide of Hf or Zr could be checked. Other temperatures are nearly unchecked, and the cold values can be much lower still, as Si₃N₄'s was at 100 K.", "cautions": ["Some of these results are doubtful; see the notes after them."], "at_300_k_w_per_m_k": 1.29, "along_x_y_and_z_at_300_k_w_per_m_k": [1.32, 1.35, 1.22], "by_temperature_w_per_m_k": {"100 K": 0.538, "150 K": 0.819, "200 K": 1.03, "250 K": 1.18, "300 K": 1.29, "400 K": 1.44, "500 K": 1.53, "600 K": 1.58}, "notes_on_the_results": {"cautions": ["In this cell, some interpolated modes away from Γ are imaginary, and are left out."]}}, "dielectric_response": {"method": "Perturbation theory in r²SCAN+rVV10 by our DFT code, on a shifted 2×2×2 mesh, with the ions' part from the harmonic modes at Γ. One soft mode can dominate that part in a cell.", "known_error": "These weren't themselves checked against measurements. In 356 oxide cells both constants were a median 2% above those of a method in VASP, whose static constant erred by about 25% against measured oxides. That one was 1.6 to 1.8 times too high for five of nine films with much La or Zr, and only 0.4 to 0.6 of the four highest measured constants, those of Nb₂O₅, SrTa₂O₆, LaLuO₃ and a bismuth borate.", "electronic_dielectric_constant": 2.61, "static_dielectric_constant": 9.22, "mean_born_charges_e": {"Al": 2.78, "O": -1.75, "Si": 3.2}}, "run_times": ["r²SCAN+rVV10 relaxation, perturbation theory with a field and Allen–Feldman sums in our DFT code (96 atoms): 340 s on 16 vCPUs (AMD EPYC)."]}